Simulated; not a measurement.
{"formula": "NaCuCrS3", "space_group": "P2_1/m", "property": "magnetocrystalline anisotropy and orbital moments", "method": {"name": "r²SCAN with spin–orbit coupling, in the projected form, by second variation, summed by tetrahedra", "program": "dft", "known_error": "On 20 ferromagnetic metals in our tests, given their measured structures and orders, it had the measured easy direction for 16 and the anisotropy constant within a factor of two for 10, but another order can reverse its sign. r²SCAN has no unique form for spins that can tilt. On 60 random magnets with small cells, in the DFT code but with smearing, older PAW data and coarser k-meshes, the spin–orbit part in its multicollinear form, which we trust less, differed from the projected form's by a median of 21%, and had the other sign for 6. In the projected form, second variation came within 10% of self-consistent runs for 56 of the 58 of those that had both."}, "notes": ["These values belong to the calculated collinear order, which may well not be the real one, and another order would have others.", "The anisotropy field is 2K/M, the magnetic hardness is √(K/μ₀M²), and the bound on the energy product is for a coercivity as large as that field.", "The anisotropy is for 0 K, and includes the dipolar energy. We haven't tested the orbital moments against measurements.", "An element's sites are numbered as they come in the structure.", "The remaining notes are on the crystal's structure and ground state.", "Without a U, r²SCAN can turn an insulating sulfide or selenide with moments into a metal, as r²SCAN did GaV₄S₈ in our tests, though most such metals had no gap in HSE06 either.", "r²SCAN can give a metal moments that are too large, or that the real one lacks, and can choose the wrong order."], "caution": "The crystal's structure or ground state is in some doubt; see the notes after the results.", "structure": {"cell": {"a": 7.592, "b": 3.542, "c": 8.624, "beta": 108.97}, "sites": [["Na", "2e", 0.2151, 0.25, 0.2391], ["Cu", "2e", 0.0846, 0.25, 0.6025], ["Cr", "2e", 0.6766, 0.25, 0.1518], ["S", "2e", 0.1137, 0.25, 0.8674], ["S", "2e", 0.5434, 0.25, 0.8589], ["S", "2e", 0.7616, 0.25, 0.4566]], "relaxed_in": "r²SCAN", "starting_structure": "a calculated one from the Alexandria database"}, "values": {"anisotropy_constant_MJ_per_m3": 0.079, "anisotropy_energy_meV_per_magnetic_atom": 0.054, "easy_axis": "[1 0 0.79]", "hard_axis": "[−0.92 0 1]", "direction_is_clear_of_the_k_point_error": true, "anisotropy_field_T": 0.81, "magnetic_hardness_parameter": 1.28, "bound_on_the_energy_product_kJ_per_m3": 12, "spin_magnetisation_T": 0.25, "orbital_moments_μB": {"spins along [1 0 0.79]": {"Cu": 0.018, "Cr": -0.017, "S3": -0.003}, "spins along b": {"Cu": 0.019, "Cr": -0.016, "S3": 0.001}}}, "ground_state": {"method": "r²SCAN", "program": "dft", "energy_above_hull_meV_per_atom": 72, "magnetic_order": "ferromagnetic", "kind_of_order_is_decided_in_this_method": false}, "notes_on_the_results": {"notes": ["Spin–orbit coupling is added to the collinear state by second variation. In r²SCAN the spin moments within atomic spheres are Cu −0.15, Cr 2.65, S1 −0.10, S2 −0.12, S3 −0.14 μB.", "The easiest direction is [1 0 0.79]. Spins along b cost 0.054 meV per magnetic atom more, and along [−0.92 0 1], the hardest, 0.060. The barrier between the first two is K = 0.079 MJ/m³, to within about 0.012 from the k-points and how they are summed.", "In meV per magnetic atom, the energy along b less that along [1 0 0.79] is made of +0.066 from spin–orbit coupling in second variation with smearing, +0.006 from removing the smearing and −0.018 from the dipolar fields between the atoms (without a sample's shape). Half the change in each element's spin–orbit energy is Na +0.000, Cu +0.056, Cr +0.031, S −0.022. That splits what two elements cause together equally between them, and would add up to the first part if second order were exact.", "Orbital moments are means over a site's atoms, projected on orthogonalised (Löwdin) atomic orbitals, in second variation, and positive where parallel to the atom's spin.", "The dipolar part is summed over the spin density of the run without spin–orbit coupling. It leaves out each atom's field on itself, taking an atom to be all the points that lie nearest to it. With touching spheres as the atoms, it would be −0.017 meV per magnetic atom, in place of −0.018.", "In its projected form, r²SCAN sees the spin density only along the direction that is being tested, so a tilt of the spins away from that direction has no exchange field.", "The finest k-mesh has 1,536 points. The directions' energies are summed on it by tetrahedra, which have no smearing but converge more slowly with the k-mesh. The density, the spin and orbital moments and the elements' shares have a Gaussian smearing of 0.1 eV. The PAW data and the cutoff, of 528 eV, are the defaults of the DFT code.", "The remaining notes are on the crystal's structure and ground state.", "The magnetic order is undecided, since the lowest states are too close to rank with confidence."]}, "run_times": {"this_property": ["r²SCAN single point (12 atoms, 192 k-points, spin-polarised): 36 s on 8 vCPUs (Intel Xeon).", "NumPy and SciPy, dipolar sum over the spin density: 8 s on 8 vCPUs (Intel Xeon).", "r²SCAN single point with force-theorem magnetic anisotropy, continued from the converged state (12 atoms, 192 k-points, 1,536-point k-mesh for the non-self-consistent bands, spin-polarised): 6.8 min on 8 vCPUs (Intel Xeon).", "Together these used 60 vCPU-minutes."]}}